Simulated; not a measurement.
{"formula": "Tl2RuCl2F4", "space_group": "P-1", "property": "orbital make-up of the electronic states", "method": {"name": "r²SCAN, with Löwdin's projections of the states", "program": "our DFT code", "known_error": "In our tests on 61 crystals, our DFT code and VASP agreed within 0.05 eV on a centre and 1 point on a share nine times in ten, but another choice of orbitals often changes a share by 10 to 60% of itself, and typically moves a centre by 0.1 eV, or by 0.3 for an early metal's d and 0.7 for a metal's p."}, "notes": ["Our DFT code projects the states on free atoms' orbitals, made orthogonal by Löwdin's method, and our own script averages over energy, so counts and shares are approximate.", "A shell's centre is the mean energy of the middle 80% of its filled states, over all its element's atoms, and its marks are the means around their 10% and 90% points. Its count includes its share of the bonds, so a formally empty shell has one too.", "What a shell has below the lowest energy that is counted, as in the 2s bands of N, O and F, is left out, so its count can be short.", "Energies are from the valence-band top, and states are counted down to −12 eV, or −17 for Tl 6s. A shell may have gaps between its marks, so its centre is a mean and needn't be a level. Weight in a distant band can pull a mark far out, and the centre too.", "The shares of the highest filled and the lowest empty state are means over any states that are degenerate with them. Those within 0.3 eV can differ, since a flatter band nearby can outweigh that state.", "The rest of the states lies in shells that aren't named, such as most elements' outer s, or in no orbital, as between the atoms. Most metals' empty p shells aren't projected on, so their neighbours' counts and shares take in part of that weight.", "These states are calculated without spin–orbit coupling, which would split Tl 6p.", "The remaining notes are on the crystal's structure and ground state.", "The crystal's structure is within 0.1 Å of space group C2/m.", "The magnetic orders were compared without spin–orbit coupling, which is strong on Ru, and can change which is lowest.", "r²SCAN can choose the wrong magnetic order, or give one to a crystal that really has none."], "caution": "The crystal's structure or ground state is in some doubt; see the notes after the results.", "values": {"filled_shells": {"Tl 6s": {"electrons_per_atom": 1.9, "centre_eV": -3.41, "lower_mark_eV": -5.9, "upper_mark_eV": -1.5}, "Tl 6p": {"electrons_per_atom": 0.4, "centre_eV": -3.75, "lower_mark_eV": -6.0, "upper_mark_eV": -1.3}, "Ru 4d": {"electrons_per_atom": 5.8, "centre_eV": -3.83, "lower_mark_eV": -6.9, "upper_mark_eV": -0.4}, "Cl 3p": {"electrons_per_atom": 5.3, "centre_eV": -3.04, "lower_mark_eV": -5.1, "upper_mark_eV": -1.6}, "F 2p": {"electrons_per_atom": 5.5, "centre_eV": -4.78, "lower_mark_eV": -6.6, "upper_mark_eV": -2.8}}, "shares_within_0.3_eV_of_the_valence_band_top_percent": {"Ru 4d": 61, "Cl 3p": 18, "F 2p": 14, "Tl 6s": 4, "Tl 6p": 3, "the rest": 1}, "shares_within_0.3_eV_of_the_conduction_band_bottom_percent": {"Ru 4d": 71, "F 2p": 14, "Cl 3p": 11, "Tl 6p": 2, "Tl 6s": 2, "the rest": 1}, "shares_of_the_highest_filled_state_percent": {"Ru 4d": 54, "Cl 3p": 23, "F 2p": 13, "Tl 6s": 8, "Tl 6p": 1, "the rest": 1}, "shares_of_the_lowest_empty_state_percent": {"Ru 4d": 72, "F 2p": 13, "Cl 3p": 8, "Tl 6p": 3, "Tl 6s": 1, "the rest": 1}}, "structure": {"cell": {"a": 6.371, "b": 6.398, "c": 6.6, "alpha": 118.17, "beta": 117.45, "gamma": 91.73}, "sites": [["Tl", "2i", 0.2545, 0.7535, 0.4981], ["Ru", "1a", 0, 0, 0], ["Cl", "2i", 0.2643, 0.2613, 0.9985], ["F", "2i", 0.1131, 0.7331, 0.8467], ["F", "2i", 0.2659, 0.1002, 0.3671]], "relaxed_in": "r²SCAN", "starting_structure": "a calculated one from the Alexandria database"}, "ground_state": {"method": "r²SCAN", "program": "our DFT code", "energy_above_hull_meV_per_atom": 4, "magnetic_order": "antiferromagnetic"}, "notes_on_the_results": {"notes": ["The remaining notes are on the crystal's structure and ground state.", "The crystal's relaxation began in space group I4/mmm with 9 atoms in the primitive cell, and didn't keep that symmetry.", "The ground state's band edges weren't searched for again with spin–orbit coupling, so its gap with that may be too wide.", "Without a U, the gap in r²SCAN of a compound with moments on an open d shell can be several times too narrow."]}, "run_times": {"this_property": ["Our DFT code, r²SCAN single point with density of states (36 atoms, 45 k-points, 270-point k-mesh for the density of states, spin-polarised): 10 min on 16 vCPUs (Intel Xeon)."]}}